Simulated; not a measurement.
{"material": "amorphous Ge₀.₉Ga₀.₁O₁.₉₅ on monolayer WSe₂", "family": "amorphous insulators on monolayer channels", "design": {"channel": "WSe2", "host": "Ge", "guest": "Ga", "share": 0.1, "nitrogen": 0}, "what": "one periodic stack of amorphous Ge₀.₉Ga₀.₁O₁.₉₅ and monolayer WSe₂, with two interfaces", "formula": "Ga4W12Ge40H8O90Se24", "method": "A stack is periodic, with one perfect trigonal prismatic sheet of 12 formula units between the two faces of a film of the insulator. The film was melted and quenched alone by the learned potential PET-MAD, with every mass set to 25 u, and four hydrogens on each face, which extra anions balance (two H₂O in an oxide). Restraints kept it within 21 Å, the anions apart, and each hydrogen on an anion near its face. That potential, with D3's dispersion, laid the sheet on the film and set the stack's height. Then r²SCAN+rVV10 relaxed its atoms for up to about eight steps at Γ, and r²SCAN at one other k-point lined up the sheet and the film's middle by the potentials at their atoms. The insulator's edges are medians over 6 cells of the glass alone, which PET-MAD quenched and r²SCAN relaxed. They are from PBE0 with 1/ε∞ of exact exchange, in one snapshot of PET-MAD's zero-point and 300 K vibrations. The sheet is cut from the 2H crystal, as r²SCAN+rVV10 relaxes that. Its edges are the free sheet's in HSE06, each moved as spin–orbit coupling moves r²SCAN's. The code is our DFT code, but for the crystal, the spin–orbit shifts and the glass's ε∞, which are VASP's.", "check_against_measurements": {"summary": "This method failed its check, against 20 barriers for holes by photoemission on MoS₂ and WS₂ of one or more layers. A change of insulator was 1.31 eV off (root mean square), where 0.5 was allowed and predicting no change gives 1.28. The values were 1.0 eV off, and the worst, one each of TiO₂ and ZnO, 2.5 eV. Three changes of channel on silica were 0.95 eV off, against 0.57. Six conduction edges by internal photoemission were from 0.4 eV too low to 1.4 eV too high. These figures are from before hydrogen was tethered to the anions in the melt. The channel's gap, which the barrier for electrons subtracts, is unchecked, as are the density, the permittivity and the bonds.", "properties": {}}, "caveats": ["The barriers rest on the dipoles of the film's faces, which the potential and the assumed amount of hydrogen set, and the standard errors leave that out. The potential feels no long-range field, and nothing keeps a film unpolarised. So a stack's barriers are for the film's middle, between faces whose own can differ by 2 eV. An insulator that is grown on a sheet may meet it quite differently, and its screening of the sheet's gap isn't included.", "A stack has a gap if r²SCAN gives it over 0.3 eV at its one k-point. The others are averaged in, and the mean is unsound if they are the majority.", "By our own rule, a cell is partly crystallised if its cations' strongest Bragg peak is over half a perfect crystal's. Glassy ones have 0.15 to 0.4 of it, and some lie between.", "The hybrid's gaps of these glasses can miss those of real films by about 2 eV either way. Silica's is 9.9 eV against a measured 8.9 (Afanas'ev and Stesmans, 2000).", "The quick quench leaves defects in some films, such as molecules of water, or silicon with under four anions."], "this_stack": {"electron_barrier_ev": 0.266, "hole_barrier_ev": 4.597, "r2scan_gap_at_one_k_point_ev": 1.285}, "mean_of_all_stacks": {"electron_barrier_ev": -0.31, "hole_barrier_ev": 5.174, "percent_with_a_gap": 93.75}, "partly_crystallised": false, "strongest_bragg_peak_of_the_cations": 0.196, "closest_pair_across_without_hydrogen": {"atoms": "Se–O", "angstrom": 2.94}, "hydrogens_on_no_anion": 0, "quench_ps": 14.7, "structure_from_learned_potential": {"lattice_angstrom": [[11.424, 0.0, 0.0], [-5.712, 9.894, 0.0], [0.0, 0.0, 28.203]], "sites_fractional": [["W", 0.1822, 0.6785, 0.0638], ["Se", 0.8504, 0.3471, 0.0046], ["Se", 0.848, 0.3445, 0.1223], ["W", 0.3485, 0.0111, 0.0629], ["Se", 0.0157, 0.6782, 0.0046], ["Se", 0.0155, 0.679, 0.1226], ["W", 0.1825, 0.179, 0.0634], ["Se", 0.8488, 0.845, 0.0043], ["Se", 0.8486, 0.8454, 0.1224], ["W", 0.349, 0.513, 0.0632], ["Se", 0.0162, 0.1791, 0.005], ["Se", 0.0155, 0.1785, 0.1224], ["W", 0.5154, 0.8448, 0.0633], ["Se", 0.1822, 0.5123, 0.005], ["Se", 0.1823, 0.512, 0.1228], ["W", 0.5153, 0.3457, 0.0628], ["Se", 0.1818, 0.0117, 0.0043], ["Se", 0.1828, 0.0123, 0.122], ["W", 0.682, 0.6785, 0.0634], ["Se", 0.3484, 0.3455, 0.004], ["Se", 0.3487, 0.3467, 0.1213], ["W", 0.8484, 0.0114, 0.0633], ["Se", 0.5156, 0.6787, 0.0041], ["Se", 0.5155, 0.6787, 0.1225], ["W", 0.6834, 0.1783, 0.0625], ["Se", 0.3484, 0.8442, 0.0043], ["Se", 0.3491, 0.8458, 0.1223], ["W", 0.8489, 0.5123, 0.0637], ["Se", 0.5156, 0.1783, 0.0039], ["Se", 0.517, 0.178, 0.1206], ["W", 0.0151, 0.8449, 0.0634], ["Se", 0.6828, 0.5122, 0.0043], ["Se", 0.6807, 0.5111, 0.1223], ["W", 0.0157, 0.3459, 0.0637], ["Se", 0.682, 0.0107, 0.0042], ["Se", 0.6821, 0.0121, 0.1221], ["O", 0.2187, 0.7285, 0.26], ["O", 0.4186, 0.2416, 0.708], ["O", 0.1581, 0.7311, 0.7784], ["O", 0.0765, 0.9759, 0.6417], ["O", 0.5587, 0.9094, 0.8276], ["O", 0.5307, 0.5429, 0.2988], ["O", 0.4757, 0.377, 0.382], ["Ge", 0.074, 0.1988, 0.7465], ["Ge", 0.0202, 0.1399, 0.4485], ["O", 0.6525, 0.0686, 0.2432], ["Ge", 0.2669, 0.8763, 0.2916], ["O", 0.5376, 0.8548, 0.6559], ["Ge", 0.5475, 0.9527, 0.7033], ["O", 0.1933, 0.8425, 0.5849], ["Ge", 0.9183, 0.8492, 0.5018], ["O", 0.981, 0.536, 0.7099], ["O", 0.8978, 0.0635, 0.4036], ["O", 0.9879, 0.2806, 0.5606], ["O", 0.5925, 0.814, 0.2805], ["O", 0.0795, 0.1549, 0.8057], ["Ge", 0.5288, 0.3987, 0.3228], ["O", 0.5884, 0.3659, 0.6357], ["Ge", 0.9701, 0.5325, 0.6453], ["O", 0.2105, 0.8047, 0.6765], ["O", 0.1471, 0.3589, 0.6418], ["O", 0.9632, 0.2057, 0.3101], ["Ge", 0.0082, 0.8407, 0.3393], ["O", 0.9424, 0.8064, 0.3967], ["Ge", 0.7133, 0.9875, 0.7966], ["O", 0.4203, 0.2393, 0.2995], ["O", 0.6941, 0.9966, 0.7355], ["O", 0.5026, 0.0041, 0.5837], ["Ge", 0.9787, 0.2796, 0.6215], ["Ge", 0.2675, 0.4383, 0.685], ["O", 0.7444, 0.1574, 0.5001], ["O", 0.9702, 0.0215, 0.8895], ["O", 0.0099, 0.2818, 0.4681], ["O", 0.2392, 0.3267, 0.732], ["O", 0.8537, 0.2862, 0.3856], ["Ge", 0.5122, 0.859, 0.5945], ["O", 0.9853, 0.7393, 0.4962], ["O", 0.6867, 0.4147, 0.3147], ["O", 0.9839, 0.2832, 0.7306], ["O", 0.1415, 0.613, 0.5119], ["O", 0.4148, 0.6879, 0.3518], ["O", 0.1661, 0.1961, 0.2528], ["Ge", 0.7365, 0.7838, 0.5956], ["Ge", 0.9064, 0.2946, 0.5113], ["O", 0.4567, 0.3668, 0.4779], ["O", 0.3644, 0.5189, 0.4276], ["Ge", 0.3476, 0.9983, 0.5655], ["O", 0.5948, 0.1137, 0.8883], ["Ge", 0.4299, 0.2691, 0.529], ["O", 0.2472, 0.0041, 0.7622], ["O", 0.882, 0.3542, 0.6387], ["O", 0.5334, 0.1372, 0.7959], ["O", 0.0413, 0.8776, 0.8275], ["O", 0.1404, 0.4563, 0.3827], ["O", 0.3989, 0.3589, 0.573], ["Ge", 0.2121, 0.6985, 0.5652], ["O", 0.1642, 0.845, 0.3416], ["O", 0.1112, 0.5752, 0.6093], ["Ge", 0.9873, 0.4519, 0.3846], ["Ga", 0.0985, 0.5556, 0.2738], ["Ga", 0.0869, 0.8249, 0.6393], ["Ge", 0.7713, 0.7294, 0.4126], ["Ge", 0.9782, 0.9906, 0.8281], ["O", 0.0994, 0.474, 0.9008], ["Ge", 0.4767, 0.2012, 0.657], ["O", 0.6919, 0.0344, 0.3437], ["O", 0.356, 0.1003, 0.6167], ["Ge", 0.9972, 0.4941, 0.8595], ["Ge", 0.1914, 0.8845, 0.8065], ["O", 0.1818, 0.228, 0.4229], ["O", 0.2607, 0.3484, 0.3346], ["Ge", 0.2992, 0.1611, 0.256], ["Ge", 0.1333, 0.2983, 0.2916], ["O", 0.9847, 0.0397, 0.7213], ["O", 0.9863, 0.5217, 0.3281], ["O", 0.4925, 0.0447, 0.4522], ["Ge", 0.0423, 0.4522, 0.7438], ["O", 0.3284, 0.865, 0.5193], ["O", 0.5052, 0.795, 0.4556], ["O", 0.8786, 0.4334, 0.5092], ["O", 0.2213, 0.559, 0.7196], ["Ge", 0.8565, 0.1465, 0.3603], ["O", 0.6508, 0.8589, 0.5693], ["Ge", 0.9428, 0.9926, 0.6613], ["Ge", 0.3871, 0.6795, 0.4135], ["O", 0.0437, 0.4606, 0.8043], ["Ga", 0.4207, 0.1244, 0.7494], ["Ge", 0.6166, 0.1883, 0.4819], ["O", 0.5738, 0.2486, 0.5331], ["O", 0.0289, 0.998, 0.3234], ["Ge", 0.5906, 0.9648, 0.2936], ["O", 0.3085, 0.0954, 0.5255], ["O", 0.7166, 0.5609, 0.425], ["O", 0.9024, 0.11, 0.6372], ["O", 0.8945, 0.7201, 0.2995], ["O", 0.9324, 0.5232, 0.2422], ["O", 0.4284, 0.5071, 0.6614], ["Ge", 0.5119, 0.4609, 0.6173], ["O", 0.8108, 0.9103, 0.8072], ["Ge", 0.7673, 0.2056, 0.8728], ["O", 0.8242, 0.3787, 0.8692], ["Ge", 0.5558, 0.6929, 0.3248], ["O", 0.4143, 0.8452, 0.7415], ["O", 0.0275, 0.6577, 0.8686], ["O", 0.9833, 0.566, 0.4237], ["O", 0.8719, 0.1914, 0.9156], ["Ge", 0.9947, 0.594, 0.4849], ["Ga", 0.8498, 0.546, 0.2987], ["O", 0.6529, 0.3065, 0.4369], ["O", 0.7722, 0.7971, 0.468], ["O", 0.6378, 0.6087, 0.5928], ["O", 0.3162, 0.9276, 0.8517], ["Ge", 0.4042, 0.8732, 0.4647], ["O", 0.1478, 0.4341, 0.2594], ["O", 0.5253, 0.0952, 0.6939], ["Ge", 0.2451, 0.7421, 0.7253], ["O", 0.8838, 0.8408, 0.5622], ["O", 0.8047, 0.153, 0.8192], ["O", 0.6801, 0.7544, 0.3688], ["O", 0.9307, 0.658, 0.636], ["O", 0.3648, 0.7072, 0.5815], ["Ge", 0.2428, 0.3825, 0.3943], ["Ge", 0.4909, 0.0165, 0.8401], ["O", 0.392, 0.2247, 0.2032], ["O", 0.7914, 0.8386, 0.6538], ["O", 0.4371, 0.9538, 0.3072], ["O", 0.022, 0.0228, 0.4878], ["Ge", 0.5742, 0.4028, 0.4326], ["O", 0.2371, 0.9867, 0.2557], ["O", 0.2845, 0.7553, 0.4232], ["H", 0.9485, 0.5866, 0.217], ["H", 0.4801, 0.2355, 0.2087], ["H", 0.7466, 0.0972, 0.2385], ["H", 0.0238, 0.0052, 0.2895], ["H", 0.9952, 0.9683, 0.9091], ["H", 0.0611, 0.3785, 0.9072], ["H", 0.9643, 0.6775, 0.8529], ["H", 0.8951, 0.1224, 0.9075]]}, "structure_after_r2scan": {"lattice_angstrom": [[11.424, 0.0, 0.0], [-5.712, 9.894, 0.0], [0.0, 0.0, 28.203]], "sites_fractional": [["W", 0.2186, 0.7105, 0.066], ["Se", 0.8854, 0.3781, 0.0063], ["Se", 0.8853, 0.3766, 0.1247], ["W", 0.3846, 0.0432, 0.0656], ["Se", 0.0519, 0.71, 0.0066], ["Se", 0.0514, 0.7104, 0.1251], ["W", 0.2188, 0.2109, 0.0656], ["Se", 0.8851, 0.8768, 0.0064], ["Se", 0.8853, 0.8775, 0.1248], ["W", 0.385, 0.5445, 0.0656], ["Se", 0.0526, 0.2111, 0.0064], ["Se", 0.0522, 0.211, 0.1248], ["W", 0.551, 0.8767, 0.0661], ["Se", 0.2192, 0.5451, 0.0065], ["Se", 0.2184, 0.5438, 0.1252], ["W", 0.5514, 0.3776, 0.0656], ["Se", 0.2184, 0.0437, 0.0063], ["Se", 0.2177, 0.0435, 0.1247], ["W", 0.7182, 0.7104, 0.0658], ["Se", 0.385, 0.3777, 0.0062], ["Se", 0.3848, 0.3788, 0.1245], ["W", 0.8855, 0.0441, 0.0655], ["Se", 0.5518, 0.711, 0.0065], ["Se", 0.5516, 0.7102, 0.1252], ["W", 0.7194, 0.2104, 0.0652], ["Se", 0.3849, 0.8767, 0.0065], ["Se", 0.3847, 0.8773, 0.1254], ["W", 0.8848, 0.5436, 0.0658], ["Se", 0.5516, 0.2105, 0.0063], ["Se", 0.5535, 0.2105, 0.1237], ["W", 0.0517, 0.877, 0.0656], ["Se", 0.7184, 0.5439, 0.0065], ["Se", 0.7179, 0.5436, 0.1251], ["W", 0.0522, 0.3779, 0.0655], ["Se", 0.717, 0.0418, 0.0067], ["Se", 0.7192, 0.044, 0.1247], ["O", 0.2136, 0.7226, 0.2614], ["O", 0.4042, 0.2265, 0.7076], ["O", 0.1485, 0.7205, 0.7766], ["O", 0.0687, 0.9693, 0.641], ["O", 0.5503, 0.8951, 0.8253], ["O", 0.5245, 0.5355, 0.2962], ["O", 0.477, 0.3907, 0.3822], ["Ge", 0.0643, 0.191, 0.7464], ["Ge", 0.0127, 0.1337, 0.4476], ["O", 0.6196, 0.0527, 0.243], ["Ge", 0.2592, 0.8686, 0.2935], ["O", 0.5267, 0.8457, 0.6543], ["Ge", 0.5402, 0.9446, 0.7021], ["O", 0.1825, 0.8344, 0.5837], ["Ge", 0.9101, 0.8452, 0.501], ["O", 0.9762, 0.5298, 0.7097], ["O", 0.8888, 0.0561, 0.4035], ["O", 0.9772, 0.2762, 0.5596], ["O", 0.5854, 0.807, 0.2814], ["O", 0.0717, 0.1452, 0.8049], ["Ge", 0.5221, 0.3932, 0.3225], ["O", 0.5781, 0.3552, 0.6365], ["Ge", 0.9612, 0.5258, 0.6452], ["O", 0.2031, 0.7958, 0.6746], ["O", 0.14, 0.3551, 0.64], ["O", 0.9619, 0.2045, 0.3113], ["Ge", 0.9948, 0.8314, 0.3382], ["O", 0.9302, 0.7981, 0.396], ["Ge", 0.7058, 0.975, 0.7952], ["O", 0.4066, 0.2285, 0.3059], ["O", 0.6863, 0.9858, 0.7339], ["O", 0.4949, 0.9954, 0.5808], ["Ge", 0.9707, 0.2747, 0.6206], ["Ge", 0.2578, 0.4308, 0.6844], ["O", 0.7361, 0.1523, 0.4982], ["O", 0.9598, 0.0172, 0.8881], ["O", 0.0033, 0.2758, 0.4677], ["O", 0.2292, 0.3183, 0.731], ["O", 0.8459, 0.279, 0.3857], ["Ge", 0.5007, 0.8488, 0.593], ["O", 0.9745, 0.7329, 0.4955], ["O", 0.6795, 0.4079, 0.315], ["O", 0.976, 0.2766, 0.7298], ["O", 0.1296, 0.6053, 0.5097], ["O", 0.4025, 0.6729, 0.3511], ["O", 0.1641, 0.1896, 0.2547], ["Ge", 0.7275, 0.775, 0.5951], ["Ge", 0.8978, 0.2898, 0.5096], ["O", 0.4446, 0.3576, 0.4773], ["O", 0.3528, 0.5132, 0.4295], ["Ge", 0.338, 0.9891, 0.5643], ["O", 0.5893, 0.1017, 0.8863], ["Ge", 0.4218, 0.2621, 0.5283], ["O", 0.2376, 0.9921, 0.7626], ["O", 0.8733, 0.3473, 0.6391], ["O", 0.5256, 0.122, 0.7942], ["O", 0.0326, 0.868, 0.8272], ["O", 0.1328, 0.4537, 0.3834], ["O", 0.392, 0.3511, 0.573], ["Ge", 0.1999, 0.6903, 0.5631], ["O", 0.1508, 0.8366, 0.3419], ["O", 0.0966, 0.5662, 0.6066], ["Ge", 0.978, 0.4452, 0.3829], ["Ga", 0.0915, 0.5487, 0.2719], ["Ga", 0.0786, 0.818, 0.6387], ["Ge", 0.7612, 0.7222, 0.4135], ["Ge", 0.9698, 0.9812, 0.8278], ["O", 0.0882, 0.4637, 0.902], ["Ge", 0.4664, 0.1893, 0.6571], ["O", 0.6865, 0.0295, 0.3425], ["O", 0.3471, 0.0874, 0.6166], ["Ge", 0.9914, 0.4839, 0.859], ["Ge", 0.1809, 0.871, 0.8068], ["O", 0.1736, 0.2228, 0.4218], ["O", 0.2575, 0.3506, 0.3348], ["Ge", 0.2993, 0.157, 0.2578], ["Ge", 0.1303, 0.2949, 0.2913], ["O", 0.9758, 0.0334, 0.72], ["O", 0.9773, 0.5128, 0.3263], ["O", 0.4808, 0.0391, 0.4523], ["Ge", 0.0358, 0.4453, 0.7442], ["O", 0.3168, 0.8563, 0.5179], ["O", 0.4969, 0.7904, 0.4545], ["O", 0.8677, 0.4271, 0.5069], ["O", 0.2144, 0.5517, 0.7183], ["Ge", 0.8504, 0.1406, 0.3595], ["O", 0.6375, 0.8441, 0.5681], ["Ge", 0.9349, 0.9869, 0.6602], ["Ge", 0.3784, 0.6728, 0.4126], ["O", 0.0482, 0.4539, 0.8045], ["Ga", 0.4105, 0.1129, 0.7498], ["Ge", 0.6083, 0.1834, 0.4802], ["O", 0.5672, 0.2442, 0.5319], ["O", 0.0117, 0.9872, 0.3227], ["Ge", 0.5772, 0.9545, 0.2945], ["O", 0.3001, 0.0888, 0.5255], ["O", 0.7116, 0.5589, 0.4328], ["O", 0.8961, 0.1044, 0.6353], ["O", 0.8807, 0.7094, 0.2992], ["O", 0.9274, 0.5196, 0.2405], ["O", 0.4192, 0.4975, 0.661], ["Ge", 0.5038, 0.4516, 0.6176], ["O", 0.8043, 0.8983, 0.8045], ["Ge", 0.7619, 0.1967, 0.8712], ["O", 0.8164, 0.3688, 0.8636], ["Ge", 0.5449, 0.6813, 0.324], ["O", 0.4057, 0.8389, 0.74], ["O", 0.0221, 0.6492, 0.8643], ["O", 0.9721, 0.5601, 0.4215], ["O", 0.8707, 0.1934, 0.9144], ["Ge", 0.9832, 0.588, 0.4824], ["Ga", 0.8414, 0.537, 0.2962], ["O", 0.6406, 0.2991, 0.4347], ["O", 0.7653, 0.7995, 0.4674], ["O", 0.6329, 0.5991, 0.5939], ["O", 0.3086, 0.9125, 0.8505], ["Ge", 0.3949, 0.8671, 0.4635], ["O", 0.1415, 0.4275, 0.2581], ["O", 0.5217, 0.0889, 0.6926], ["Ge", 0.2371, 0.7343, 0.7241], ["O", 0.875, 0.8341, 0.5616], ["O", 0.799, 0.1394, 0.8182], ["O", 0.6615, 0.7367, 0.3707], ["O", 0.9212, 0.6517, 0.6369], ["O", 0.3517, 0.6983, 0.5804], ["Ge", 0.2347, 0.3793, 0.3944], ["Ge", 0.4834, 0.0023, 0.839], ["O", 0.3992, 0.2316, 0.2076], ["O", 0.7828, 0.8332, 0.6529], ["O", 0.4252, 0.9385, 0.3141], ["O", 0.0174, 0.0184, 0.4874], ["Ge", 0.5671, 0.4006, 0.4331], ["O", 0.2382, 0.9828, 0.2568], ["O", 0.2763, 0.7497, 0.4218], ["H", 0.9408, 0.5799, 0.2143], ["H", 0.4693, 0.2077, 0.2061], ["H", 0.6808, 0.0407, 0.2226], ["H", 0.0204, 0.0024, 0.2889], ["H", 0.95, 0.9472, 0.9098], ["H", 0.039, 0.3704, 0.9129], ["H", 0.9461, 0.6595, 0.8555], ["H", 0.8961, 0.1248, 0.9073]]}, "definitions": "The barrier for holes is the channel's valence edge less the insulator's, and that for electrons is the insulator's conduction edge less the channel's. By our own rule, the glass's valence edge passes over one filled level for every 20 anions, which in oxides usually puts it 0.2 to 0.7 eV under the highest, and with nitrogen can put it further. Its conduction edge passes over up to as many empty levels that are spread over fewer than ten atoms.", "run_times": ["r²SCAN and HSE06 on the channel in our DFT code, 2 runs (3 to 12 atoms): 24 to 45 s each on 16 vCPUs (AMD EPYC, Intel Xeon).", "melt, quench and vibrations of the glass with PET-MAD, 6 runs (115 atoms): 2,161 to 2,364 s each on 4 vCPUs (AMD EPYC).", "r²SCAN relaxation of the glass in our DFT code, 6 runs (115 atoms): 174 to 769 s each on 16 vCPUs (AMD EPYC, Intel Xeon).", "levels of the glass in our DFT code, once with HSE06 and twice with dielectric-dependent PBE0, 6 runs (115 atoms): 509 to 985 s each on 16 vCPUs (AMD EPYC, Intel Xeon).", "melt and quench of the film with PET-MAD, 16 runs (142 atoms): 1,406 to 2,376 s each on 4 vCPUs (AMD EPYC, Intel Xeon).", "relaxation of the sheet on the film with PET-MAD and D3, 16 runs (178 atoms): 425 to 786 s each on 4 vCPUs (AMD EPYC).", "r²SCAN+rVV10 relaxation of the stack in our DFT code, 16 runs (178 atoms): 83 to 462 s each on 16 vCPUs (AMD EPYC, Intel Xeon)."]}